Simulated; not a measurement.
{"formula": "CdInSbSe", "space_group": "R3m", "property": "Seebeck coefficient against doping and temperature", "of": {"carriers": "holes"}, "method": {"name": "Boltzmann equation at a constant relaxation time, on HSE06's bands with spin–orbit coupling, as our own script fitted them to its levels and r²SCAN's", "program": "The DFT code and BoltzTraP2 26.3.1", "known_error": "In our tests on five undoped semimetals at 300 K, it had the wrong sign in two, and missed the measured coefficients by 8 to 79 μV/K, while it gave another, Fe₂VAl, a false gap of about 1 eV. In later tests with the DFT code on ScAs and WSi₂, whose bands overlap by over 1 eV, it had the right signs, and missed their small coefficients by up to 7 μV/K. In our tests on 16 doped crystals with gaps under 1 eV in r²SCAN, it missed 66 measured coefficients by 20 μV/K in the median, and nine in ten by under 70."}, "notes": ["BoltzTraP2 interpolated the bands from 143 k-points that symmetry leaves distinct, and misses further points near the edges by about 5 meV.", "The undoped values hang on the gap, and the coefficient above all on the assumption that electrons and holes have the same relaxation time. At 300 K they hold only for a perfect crystal, since a real one's defects can outnumber so few carriers.", "Each mass is that of one parabolic band with as many holes and the same conductivity or Seebeck coefficient. Those are of the holes alone, and count the undoped crystal's own among them.", "While one sign of carrier conducts, the coefficient depends on how the relaxation time changes with energy, and not on its length. The second set of values has scattering in proportion to the density of states, which in doped crystals missed measurements by more, nearly always falling short, and sometimes had the wrong sign.", "The highest power factor is sought among the dopings of 10¹⁷ to 10²¹ per cm³ that give the coefficient the carriers' own sign, and leave the Fermi level within 0.5 eV of the gap.", "Doping only moves the Fermi level in the static crystal's bands, which is crude at 10²¹ per cm³. Phonon drag and polarons are left out, and whether the crystal can be so doped or so heated isn't calculated.", "The remaining notes are on the crystal's structure and ground state.", "With spin–orbit coupling a gap in r²SCAN+rVV10 is usually too narrow, so it needn't be nearer the real one than the gap without."], "caution": "Some of these results are doubtful; see the notes after them.", "values": {"net_doping_per_cm3": [1e+18, 1e+19, 1e+20, 1e+21], "seebeck_coefficient_microvolt_per_K": {"300 K": [311, 145, 55, null], "600 K": [127, 237, 103, null], "900 K": [-21, 208, 146, null]}, "seebeck_coefficient_with_scattering_by_density_of_states_microvolt_per_K": {"300 K": [218, 72, 10, null], "600 K": [-170, 91, 30, null], "900 K": [-137, -92, 46, null]}, "seebeck_coefficient_by_axis_microvolt_per_K": {"a": {"300 K": [311, 145, 55, null], "600 K": [187, 239, 103, null], "900 K": [45, 237, 146, null]}, "c": {"300 K": [300, 144, 36, null], "600 K": [-264, 150, 97, null], "900 K": [-244, -166, 143, null]}}, "conductivity_over_relaxation_time_1e18_per_ohm_m_s": {"300 K": [0.18, 1.5, 8.7, null], "600 K": [0.26, 1.2, 7.8, null], "900 K": [0.8, 1.1, 7.0, null]}, "conductivity_over_relaxation_time_by_axis_1e18_per_ohm_m_s": {"a": {"300 K": [0.27, 2.2, 13, null], "600 K": [0.33, 1.7, 11, null], "900 K": [0.93, 1.6, 10, null]}, "c": {"300 K": [0.015, 0.13, 0.56, null], "600 K": [0.1, 0.099, 0.53, null], "900 K": [0.55, 0.24, 0.51, null]}}, "undoped_seebeck_coefficient_microvolt_per_K": {"300 K": -108, "600 K": -68, "900 K": -60}, "undoped_seebeck_coefficient_with_scattering_by_density_of_states_microvolt_per_K": {"300 K": -314, "600 K": -176, "900 K": -132}, "undoped_seebeck_coefficient_by_axis_microvolt_per_K": {"a": {"300 K": -35, "600 K": -6, "900 K": 0}, "c": {"300 K": -399, "600 K": -275, "900 K": -238}}, "undoped_conductivity_over_relaxation_time_1e18_per_ohm_m_s": {"300 K": 0.017, "600 K": 0.27, "900 K": 0.84}, "undoped_conductivity_over_relaxation_time_by_axis_1e18_per_ohm_m_s": {"a": {"300 K": 0.02, "600 K": 0.31, "900 K": 0.94}, "c": {"300 K": 0.01, "600 K": 0.18, "900 K": 0.64}}, "undoped_carriers_of_each_sign_per_cm3": {"300 K": 2.7e+16, "600 K": 6.1e+17, "900 K": 2.5e+18}, "fermi_level_below_the_valence_band_top_eV": {"300 K": [-0.02, 0.05, 0.2, null], "600 K": [-0.11, 0.0, 0.17, null], "900 K": [-0.17, -0.07, 0.14, null]}, "conductivity_mass_in_electron_masses": {"300 K": [0.16, 0.19, 0.33, null], "600 K": [0.23, 0.25, 0.36, null], "900 K": [0.31, 0.32, 0.4, null]}, "seebeck_mass_in_electron_masses": {"300 K": [0.24, 0.27, 0.4, null], "600 K": [0.31, 0.33, 0.4, null], "900 K": [0.37, 0.37, 0.43, null]}, "highest_power_factor_over_relaxation_time_1e10_W_per_m_K2_s": {"300 K": 3.2, "600 K": 8.8, "900 K": 15}, "doping_at_that_power_factor_per_cm3": {"300 K": 1e+19, "600 K": 5e+19, "900 K": 1e+20}, "seebeck_coefficient_at_that_power_factor_microvolt_per_K": {"300 K": 130, "600 K": 136, "900 K": 140}, "gap_of_these_bands_eV": 0.18}, "structure": {"cell": {"a": 4.493, "c": 21.742}, "sites": [["Cd", "3a", 0, 0, 0], ["In", "3a", 0, 0, 0.506], ["Sb", "3a", 0, 0, 0.1282], ["Se", "3a", 0, 0, 0.6278]], "relaxed_in": "r²SCAN+rVV10", "starting_structure": "a guess, made by putting other elements into a structure that a learned potential had relaxed, and scaling its cell"}, "ground_state": {"method": "r²SCAN+rVV10", "program": "dft", "energy_above_hull_meV_per_atom": 35, "magnetic_order": "none"}, "notes_on_the_results": {"notes": ["The bands are r²SCAN's, corrected by a fit to HSE06's own levels at 73 k-points. Near the edges the fit misses a point that is left out of it by about 8 meV, on average.", "The bands have a gap of 0.18 eV, against next to no gap or overlap in r²SCAN with spin–orbit coupling.", "Within 0.3 eV of their top, the valence bands have maxima at Γ (one valley).", "The undoped crystal's own electrons and holes change the coefficient by 10 μV/K or more up to 10¹⁸ per cm³ at 600 K and up to 10¹⁹ at 900 K, and the second set's often at heavier doping and lower temperature too. Those values, of which some even have their sign reversed, hang on the gap, and on giving electrons and holes the same relaxation time.", "A null Seebeck coefficient at one doping is where the Fermi level would lie over 0.5 eV beyond the gap, which wasn't calculated.", "The values without an axis are for grains of all orientations side by side. It can conduct under 5% as well along c as it does at best, so the coefficient there is of little use, and a few carriers of the other sign can set it.", "The remaining notes are on the crystal's structure and ground state.", "In r²SCAN+rVV10, a gap as narrow as this crystal's is often half the real one, or less."]}, "run_times": {"this_property": ["r²SCAN single point, 2 runs (4 atoms): 6 s (108 k-points) and 10 s (338 k-points) on 4 vCPUs (AMD EPYC).", "r²SCAN single point with band energies, 3 runs (4 atoms, 196 k-points): from 7 s (bands at 3 k-points) to 12 s (bands at 98 k-points) on 4 vCPUs (AMD EPYC), summing to 27 s.", "r²SCAN+SOC single point with band energies, 3 runs (4 atoms, 196 k-points): from 18 s (bands at 8 k-points) to 36 s (bands at 42 k-points) on 4 vCPUs (AMD EPYC), summing to 79 s.", "r²SCAN+SOC single point with band energies, 2 runs (4 atoms, 196 k-points): 12 s (bands at 58 k-points) and 12 s (bands at 54 k-points) on 16 vCPUs (AMD EPYC).", "Gaussian-process model of a hybrid's correction to the bands, 4 runs: 2 s each on 4 vCPUs (AMD EPYC), summing to 8 s.", "HSE06+SOC single point with band energies, 3 runs (4 atoms, 49 k-points, light settings): from 81 s (bands at 20 k-points) to 1.7 min (bands at 25 k-points) on 16 vCPUs (AMD EPYC), summing to 4.5 min.", "BoltzTraP2, band interpolation and Boltzmann transport (4 atoms, 8 bands, 143 irreducible k-points): 15 s on 4 vCPUs (AMD EPYC).", "BoltzTraP2, band interpolation and search for valleys (4 atoms, 8 bands, 143 irreducible k-points): 13 s on 4 vCPUs (AMD EPYC).", "Together these used 89 vCPU-minutes."]}}